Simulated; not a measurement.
{"formula": "Sr2Pd4Si3", "space_group": "Cmce", "property": "electric field gradients and quadrupole couplings", "method": {"name": "r²SCAN", "program": "our DFT code", "known_error": "In our tests on 74 crystals, 83 quadrupole couplings of various elements lay typically 10% from the measured ones, and within 25% four times in five, though small ones can be far off."}, "notes": ["The gradients are for atoms at rest. Vzz is the tensor's principal value of largest size. A coupling is the size of eQVzz/h, for the isotope's tabulated quadrupole moment Q (Stone, IAEA, INDC(NDS)-0833, 2021). A site's number counts its element's sites in the structure's order."], "caution": "Some of these results are doubtful; see the notes after them.", "structure": {"cell": {"a": 5.584, "b": 15.654, "c": 7.549}, "sites": [["Sr", "8f", 0, 0.1035, 0.4042], ["Pd", "8e", 0.25, 0.4276, 0.25], ["Pd", "8f", 0, 0.1953, 0.0148], ["Si", "4a", 0, 0, 0], ["Si", "8e", 0.25, 0.2702, 0.25]], "relaxed_in": "r²SCAN", "starting_structure": "a guess, made by putting other elements into a known structure and scaling its cell"}, "values": {"sites": {"Sr": {"Vzz_1e21_V_per_m2": 1.76, "asymmetry": 0.28, "isotope": "87Sr", "quadrupole_coupling_size_MHz": 13.0, "highest_NQR_line_MHz": 2.15}, "Pd1": {"Vzz_1e21_V_per_m2": 9.15, "asymmetry": 0.2, "Vzz_axis": "at 90° to its shortest bond (to Si)", "isotope": "105Pd", "quadrupole_coupling_size_MHz": 146, "highest_NQR_line_MHz": 43.5}, "Pd2": {"Vzz_1e21_V_per_m2": -3.55, "asymmetry": 0.41, "Vzz_axis": "along c", "isotope": "105Pd", "quadrupole_coupling_size_MHz": 56.7, "highest_NQR_line_MHz": 16.5}, "Si1": {"Vzz_1e21_V_per_m2": 3.72, "asymmetry": 0.68}, "Si2": {"Vzz_1e21_V_per_m2": 4.0, "asymmetry": 0.23}}}, "ground_state": {"method": "r²SCAN", "program": "our DFT code", "energy_above_hull_meV_per_atom": 135, "magnetic_order": "none"}, "notes_on_the_results": {"notes": ["By Löwdin's projections, Pd1's d orbitals hold 9.32 electrons, and dxy + dx²−y² − (dxz + dyz)/2 − dz² is −0.11, with z along the axis of Vzz; Pd2's d orbitals hold 9.26 electrons, and dxy + dx²−y² − (dxz + dyz)/2 − dz² is +0.16, with z along the axis of Vzz. These counts move charge from anions to cations, so they compare only between sites with like neighbours, and to about 0.03 electron. A positive imbalance makes Vzz more positive, but uneven p orbitals, which aren't counted, often outweigh it.", "The gradient at Pd1 and Pd2 is what is left of large parts that cancel. In our repeats of gradients over 0.3 × 10²¹ V/m² that passed our other checks, our DFT code's and VASP's sizes differed by over a quarter at 3 of 36 sites of Pd and 12 of 55 of Pt.", "At Sr, Si1 and Si2, a coarser mesh of k-points may change the gradient by up to a quarter, or by 0.04 × 10²¹ V/m² where it is small."]}, "run_times": {"this_property": ["Our DFT code, r²SCAN single point with electric field gradients, 2 runs (18 atoms): 10 s (320 k-points) and 30 s (576 k-points) on 16 vCPUs.", "Our DFT code, r²SCAN single point (18 atoms, 320 k-points): 25 s on 16 vCPUs (Intel Xeon).", "Together these used 17 vCPU-minutes."]}}